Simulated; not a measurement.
{"formula": "LaIr5P2", "space_group": "Immm", "property": "orbital make-up of the electronic states", "method": {"name": "r²SCAN, with Löwdin's projections of the states", "program": "our DFT code", "known_error": "In our tests on 61 crystals, our DFT code and VASP agreed within 0.05 eV on a centre and 1 point on a share nine times in ten, but another choice of orbitals often changes a share by 10 to 60% of itself, and typically moves a centre by 0.1 eV, or by 0.3 for an early metal's d and 0.7 for a metal's p."}, "notes": ["Our DFT code projects the states on free atoms' orbitals, made orthogonal by Löwdin's method, and our own script averages over energy, so counts and shares are approximate.", "A shell's centre is the mean energy of the middle 80% of its filled states, over all its element's atoms, and its marks are the means around their 10% and 90% points. Its count includes its share of the bonds, so a formally empty shell has one too.", "Energies are from the Fermi level, and states are counted down to −12 eV, or −17 for La 5d and P 3p. A shell may have gaps between its marks, so its centre is a mean and needn't be a level. Weight in a distant band can pull a mark far out, and the centre too.", "Densities of states are of both spins, and are converged to about 5%, except beside narrow peaks and in dips. Those at the Fermi level are averaged over about 0.1 eV, so beside a steep edge they take in its tail.", "The rest of the states lies in shells that aren't named, such as most elements' outer s, or in no orbital, as between the atoms. Most metals' empty p shells aren't projected on, so their neighbours' counts and shares take in part of that weight.", "The d shell of La is wide enough to take in part of the neighbours' states, so its weight in the filled states and at the Fermi level can be too high.", "The f shell of La is empty in the free atom, so its count is mixed in from other states, and its weight in the filled states and at the Fermi level depends much on the projection.", "These states are calculated without spin–orbit coupling, which would split Ir 5d."], "values": {"filled_shells": {"La 5d": {"electrons_per_atom": 2.2, "centre_eV": -3.24, "lower_mark_eV": -8.5, "upper_mark_eV": -0.7}, "La 4f": {"electrons_per_atom": 0.3, "centre_eV": -1.83, "lower_mark_eV": -5.2, "upper_mark_eV": -0.4}, "Ir 5d": {"electrons_per_atom": 7.9, "centre_eV": -3.21, "lower_mark_eV": -6.2, "upper_mark_eV": -0.9}, "P 3p": {"electrons_per_atom": 3.4, "centre_eV": -6.04, "lower_mark_eV": -8.0, "upper_mark_eV": -2.2}}, "states_at_the_fermi_level_per_eV_per_atom": 0.4, "mean_states_per_eV_per_atom_in_ranges_from_the_fermi_level": {"−1.5 to 0 eV": 0.81, "−0.3 to 0 eV": 0.47, "0 to 0.3 eV": 0.37, "0 to 1.5 eV": 0.37}, "shares_at_the_fermi_level_percent": {"Ir 5d": 64, "La 5d": 13, "P 3p": 9, "La 4f": 1, "the rest": 12}, "states_at_the_fermi_level_per_eV_per_atom_of_its_element": {"La 5d": 0.42, "La 4f": 0.047, "Ir 5d": 0.41, "P 3p": 0.14}}, "structure": {"cell": {"a": 3.978, "b": 6.832, "c": 9.378}, "sites": [["La", "2a", 0, 0, 0], ["Ir", "2d", 0.5, 0, 0.5], ["Ir", "8l", 0, 0.2029, 0.3515], ["P", "4j", 0.5, 0, 0.2557]], "relaxed_in": "r²SCAN", "starting_structure": "a calculated one from the Alexandria database"}, "ground_state": {"method": "r²SCAN", "program": "our DFT code", "energy_above_hull_meV_per_atom": 0, "magnetic_order": "none"}, "notes_on_the_results": {"notes": ["Within 1.5 eV of the Fermi level the density of states, per eV and atom and averaged over about 0.1 eV, is highest (1.17) at −1.30 eV. Within 1.5 eV of the Fermi level it is lowest (0.29) at +0.45 eV."]}, "run_times": {"this_property": ["Our DFT code, r²SCAN single point with density of states (8 atoms, 10×10×10 k-mesh, 19×19×19 k-mesh for the density of states): 43 s on 16 vCPUs (AMD EPYC)."]}}